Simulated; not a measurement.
{"formula": "MoCoB", "space_group": "Pnma", "property": "electron–phonon coupling and superconductivity", "method": {"name": "Harmonic phonons and their coupling to the electrons by linear response in r²SCAN, without spin–orbit coupling, and then the isotropic Eliashberg equations, with an assumed μ* of 0.13, the conventional value (arXiv:cond-mat/9604124), which we take at the phonons' root mean square energy", "program": "dft", "known_error": "In our tests on 39 superconductors it gave 0.3 to 5.5 times the measured transition temperature, and typically 1.3 times, on 20 its λ was typically 1.5 times the value inferred from experiment, and a few metals that hardly superconduct, or don't, got transitions of up to 12 K."}, "notes": ["The mesh of phonons stands for a supercell 11 Å wide. The electrons' smearing of 0.4 eV, with which the phonons were calculated, can hide a weak charge-density wave. For the sums over the Fermi surface, the phonons and their coupling were interpolated onto a much denser mesh.", "A transition temperature of zero means that none was found down to 0.1 K.", "The remaining notes are on the crystal's structure and ground state.", "r²SCAN puts the magnetic metals Cr, Fe and Co too low in energy beside many of their compounds, so one that has been made can seem unstable, most of all where that element is among its competing phases."], "caution": "Some of these results are doubtful; see the notes after them.", "structure": {"cell": {"a": 5.708, "b": 3.223, "c": 6.565}, "sites": [["Mo", "4c", 0.027, 0.25, 0.174], ["Co", "4c", 0.143, 0.25, 0.5577], ["B", "4c", 0.2732, 0.25, 0.8755]], "relaxed_in": "r²SCAN", "starting_structure": "a measured one from the Crystallography Open Database"}, "values": {"electron_phonon_coupling_lambda": 0.12, "lambda_by_the_element_that_moves": {"Mo": 0.05, "Co": 0.05, "B": 0.02}, "three_lowest_branches_share_of_lambda_percent": 9, "most_strongly_coupled_share_of_the_zone_that_gives_half_of_lambda_percent": 16, "superconducting_temperature_K": 0.0, "superconducting_temperature_at_other_mu_star_K": {"0.10": 0, "0.16": 0}, "superconducting_temperature_anisotropic_K": 0.0, "sommerfeld_coefficient_with_phonon_enhancement_mJ_per_K2_per_mol_of_formula_units": 1.6, "states_of_both_spins_at_fermi_level_per_eV_per_atom": 0.2, "plasma_energy_eV": 1.9, "root_mean_square_fermi_speed_1e6_m_per_s": 0.26, "coupling_weighted_logarithmic_mean_phonon_energy_meV": 31, "coupling_weighted_root_mean_square_phonon_energy_meV": 37, "lambda_times_mean_square_phonon_energy_meV2": 160, "phonon_energy_below_which_half_of_lambda_lies_meV": 29, "highest_phonon_energy_meV": 78}, "ground_state": {"method": "r²SCAN", "program": "dft", "energy_above_hull_meV_per_atom": 5, "magnetic_order": "none"}, "notes_on_the_results": {"notes": ["The density of states is averaged over much less than 0.1 eV, and a mean over that range differs from it.", "With an eighth of the points on the mesh for the Fermi surface, λ comes out 1% lower. The density of states on the mesh for the Fermi surface is 5% below the converged one, so λ is probably about as much too low. The figure that is given for the states at the Fermi level is the converged one, and not the mesh's. The phonons' own mesh wasn't refined. At q = (0, 0.5, 0), q = (0, 0.5, 0.5), q = (0.5, 0, 0) and q = (0.5, 0, 0.5) in the reciprocal axes of the cell that is given, where a distortion would double the primitive cell, the phonons are merely interpolated, so an instability there could be missed."]}, "run_times": {"this_property": ["r²SCAN single point, 2 runs (12 atoms): 9 s (72 k-points) and 37 s (720 k-points) on 4 vCPUs (Intel Xeon).", "r²SCAN relaxation (12 atoms, 320 k-points, 3 steps): 6 s on 16 vCPUs (AMD EPYC).", "r²SCAN DFPT electron–phonon coupling with its ground state, Boltzmann resistivity and Eliashberg equations (12 atoms, 324 k-points, 12-point q-mesh, 6,144-point fine k- and q-mesh): 1.7 h on 60 vCPUs (Intel Xeon).", "Together these used 105 vCPU-hours."]}}